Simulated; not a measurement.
{"formula": "Sc2Pt2Sn", "space_group": "P4/mbm", "property": "Bader charges", "method": {"name": "r²SCAN, with Bader's analysis of the density", "program": "our DFT code", "known_error": "In our tests on over 100 crystals, our DFT code's and VASP's mean charges of an element differed by 0.01 e in the median, and by about 0.3 e at most, in perchlorates, where our DFT code's match a calculation with all the electrons."}, "notes": ["A Bader charge is not an oxidation state: in a salt it's usually smaller, and in an alloy it also counts how the atoms share the space.", "Our own script averages the atoms' charges, and gives any maximum of the density on a bond between two like atoms of a non-metal or metalloid to those atoms.", "Electrons between the atoms, as in an electride, count as an atom's unless the density has a maximum there.", "The values leave out spin–orbit coupling."], "structure": {"cell": {"a": 7.56, "c": 3.328}, "sites": [["Sc", "4g", 0.1655, 0.6655, 0], ["Pt", "4h", 0.3686, 0.8686, 0.5], ["Sn", "2b", 0, 0, 0.5]], "relaxed_in": "r²SCAN", "starting_structure": "a calculated one from the Alexandria database"}, "values": {"mean_charges_e": {"Sc": 1.66, "Pt": -1.59, "Sn": -0.15}, "mean_basin_volumes_Å3": {"Sc": 10.4, "Pt": 24.9, "Sn": 24.6}}, "ground_state": {"method": "r²SCAN", "program": "our DFT code", "energy_above_hull_meV_per_atom": 35, "magnetic_order": "none"}, "run_times": {"this_property": ["Our DFT code, r²SCAN single point with Bader charges (10 atoms, 450 k-points): 26 s on 4 vCPUs (AMD EPYC)."]}}